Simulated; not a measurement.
{"formula": "C14H9N3O3", "space_group": "P2_1", "property": "refractive index and optical absorption", "method": {"name": "r²SCAN+rVV10 by independent particles, moved to HSE06's gap, without excitons, local fields, phonons or spin–orbit coupling", "program": "dft", "known_error": "In our tests on three crystals of molecules or rare-gas atoms the refractive index was 6 to 9% too high, partly because their relaxed cells are denser than the measured ones."}, "notes": ["Local fields, which are strong in a molecule or a molecular ion, would lower the index most along its bonds, and can halve the birefringence, though they hardly changed a carbonate's.", "The onsets rest on HSE06's gap, which is too narrow in such crystals, and leave out excitons, which lower a real edge and so take back much of that error, or reverse it. In our two tests, that gap lay 0.3 and 0.4 eV above the measured edge of absorption.", "Coordinates of k are in the reciprocal axes of the conventional cell.", "The remaining notes are on the crystal's structure and ground state.", "In a crystal of molecules, the gap in r²SCAN+rVV10 was typically 35 to 45% narrower than by G₀W₀ in our tests."], "structure": {"cell": {"a": 5.874, "b": 5.417, "c": 17.93, "beta": 93.38}, "sites": [["C", "2a", 0.0288, -0.0058, 0.4116], ["C", "2a", 0.0514, 0.1642, 0.3555], ["C", "2a", 0.0729, 0.9872, 0.1712], ["C", "2a", 0.0778, 0.1114, 0.8857], ["C", "2a", 0.0884, 0.302, 0.8341], ["C", "2a", 0.1028, 0.6038, 0.0676], ["C", "2a", 0.1209, 0.8404, 0.6602], ["C", "2a", 0.1624, 0.5, 0.5445], ["C", "2a", 0.2529, 0.9698, 0.1247], ["C", "2a", 0.2701, 0.1534, 0.7303], ["C", "2a", 0.2726, 0.782, 0.0729], ["C", "2a", 0.3144, 0.8463, 0.6159], ["C", "2a", 0.3309, 0.6738, 0.5577], ["C", "2a", 0.4628, 0.1657, 0.6858], ["H", "2a", 0.0592, 0.1405, 0.2093], ["H", "2a", 0.1125, 0.4564, 0.027], ["H", "2a", 0.1597, 0.8556, 0.4227], ["H", "2a", 0.2011, 0.1695, 0.3231], ["H", "2a", 0.1747, 0.3685, 0.4994], ["H", "2a", 0.2086, 0.9703, 0.8885], ["H", "2a", 0.4165, 0.7763, 0.0382], ["H", "2a", 0.4034, 0.7999, 0.3009], ["H", "2a", 0.4773, 0.6816, 0.5236], ["O", "2a", 0.27, 0.3164, 0.7881], ["O", "2a", 0.4325, 0.2982, 0.1849], ["O", "2a", 0.4258, 0.6581, 0.9155], ["N", "2a", 0.1022, 1.0006, 0.7181], ["N", "2a", 0.4314, 0.1552, 0.1321], ["N", "2a", 0.4836, 0.0163, 0.6297]], "relaxed_in": "r²SCAN+rVV10", "starting_structure": "a measured one from the Crystallography Open Database"}, "values": {"refractive_index_at_long_wavelengths": 1.87, "electronic_permittivity": 3.51, "refractive_index_at_589_nm": 1.95, "refractive_index_at_589_nm_by_polarisation": {"at 43° from c": 1.82, "along b": 1.99, "at 39° from a": 2.04}, "birefringence_at_long_wavelengths": 0.21, "birefringence_at_589_nm": 0.221, "abbe_number": 13, "onset_of_direct_absorption_at_1_per_μm_eV": 3.13, "onset_above_band_gap_eV": 0.09, "onset_of_direct_absorption_at_10_per_μm_eV": 3.96, "direct_absorption_at_589_nm_per_μm": 0, "efficiency_of_an_ideal_solar_cell_0.5_μm_thick_by_direct_absorption_percent": 2.6}, "ground_state": {"method": "r²SCAN+rVV10", "program": "dft", "energy_above_hull_meV_per_atom": 372, "magnetic_order": "none"}, "notes_on_the_results": {"notes": ["Every transition is moved up by 0.84 eV, which makes the least direct gap 3.13 eV, as in HSE06. The band gap in HSE06 is 3.03 eV, and without phonons nothing is absorbed between the two.", "The transition across r²SCAN+rVV10's least direct gap, at a point near k = (0.21, 0.39, −0.45), is weak: its Kane energy 2|p|²/m is 0.02 eV, as a mean over polarisations. The first transition at that point whose mean Kane energy is 1 eV or more lies 0.93 eV higher.", "The polarisations' onsets lie close together: their spread, from where one reaches 1 per μm to where all do, is 0.04 eV.", "Up to 10 eV, the mean ε₂, smoothed by 0.1 eV, has peaks of 5.5 at 4.5 eV, 5.7 at 5.6 eV, 4.0 at 6.0 eV and 1.1 at 8.3 eV.", "Sunlight (AM1.5G) offers 1.7 mA/cm² above the band gap of 3.03 eV, of which a film 500 nm thick on a mirror, with no reflection at its front, absorbs 1.0 by direct transitions. With only the radiative loss of a perfect absorber with that gap, a film's efficiency would be 2.6%."]}, "run_times": {"this_property": ["HSE06 single point with band energies (58 atoms, 18 k-points, bands at 8 k-points): 33 s on 32 vCPUs (AMD EPYC).", "r²SCAN+rVV10 single point with independent-particle optics (58 atoms, 32 k-points, 16-point k-mesh for the optics, 237 bands, k·p interpolation between the k-points): 50 s on 16 vCPUs (Intel Xeon).", "r²SCAN+rVV10 single point with independent-particle optics (58 atoms, 32 k-points, 1 k-point for the optics, 75 empty bands): 63 s on 16 vCPUs (Intel Xeon).", "Together these used 48 vCPU-minutes."]}}